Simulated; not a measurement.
{"series": "A molecule breaks one of a surface atom's bonds (the proton's relay: none; the surface: Si(111), with one H on each top Si atom; the site: 1; the bond: to *Si (a back bond); the atom's end groups: F₂; the atom's bonds to the solid: 2; the earlier steps: 1 × HF)", "what_changes": "the etchant", "about": "These values are gathered from the members' own records, and the series may have further members that aren't given here. A pair of members is compared in the methods that have both. The methods disagree on it if two put it in opposite orders, each by more than any stated margin, and it's otherwise too close to tell if one is within that margin. Signs are counted likewise. A percentage is null where the mean size is within the margin. Agreement between methods doesn't show that they're right.", "quantities": [{"quantity": "the barrier from the lowest earlier minimum on the surface to the saddle, in eV", "methods_and_checks": [{"for": ["F₂", "H₂O₂"], "about": "Plane-wave PAW DFT on slabs in the DFT code, with no zero-point terms. A learned potential proposed the structures, r²SCAN+rVV10 converged them, and any other method is a single point on those. Where 17 saddles from the same search were set against experiments, mostly for small molecules on silicon and metals, r²SCAN+rVV10's energy from the gas was off by 0.38 eV on average (70% of their mean size), and too low in 16. Against seven measured activation energies of eliminations from silanes, halodisilanes and germanes in the gas, r²SCAN+rVV10 with zero-point terms was off by 0.18 eV on average (8%), and missed our mark on the changes between like reactions (0.28 eV off, or about 100% of their mean size). On those molecules ωB97M-V (7%) and CCSD(T) (5%) met our marks. The highest step of one atom's removal didn't predict the measured activation energies of eight whole etches of Si and SiO₂, and missed our mark. Three of those, all by halogens or their atoms, had a stage for which no path to a stable product was found, and the other five were off by 0.8 eV on average (about 80%). RPBE has no dispersion term, so can put a state that dispersion binds, as it does a large adsorbed molecule, far too high. The methods' agreement is therefore also counted without it."}, {"for": ["HCl", "HF", "H₂O"], "about": "Plane-wave PAW DFT on slabs in the DFT code, with no zero-point terms. A learned potential proposed the structures, r²SCAN+rVV10 converged them, and any other method is a single point on those. Where 17 saddles from the same search were set against experiments, mostly for small molecules on silicon and metals, r²SCAN+rVV10's energy from the gas was off by 0.38 eV on average (70% of their mean size), and too low in 16. Against seven measured activation energies of eliminations from silanes, halodisilanes and germanes in the gas, r²SCAN+rVV10 with zero-point terms was off by 0.18 eV on average (8%), and missed our mark on the changes between like reactions (0.28 eV off, or about 100% of their mean size). On those molecules ωB97M-V (7%) and CCSD(T) (5%) met our marks. The highest step of one atom's removal didn't predict the measured activation energies of eight whole etches of Si and SiO₂, and missed our mark. Three of those, all by halogens or their atoms, had a stage for which no path to a stable product was found, and the other five were off by 0.8 eV on average (about 80%). RPBE has no dispersion term, so can put a state that dispersion binds, as it does a large adsorbed molecule, far too high. The methods' agreement is therefore also counted without it. A value “on a cluster” is a hybrid's on the slab, corrected to the named method on a cluster that is cut from it, and so isn't independent of that hybrid's."}], "members": [{"member": "F₂", "note": "No path was found. A search for the etchant's first reaction there has a record of its own. In its product one of the etchant's halogens bridges two atoms."}, {"member": "HCl", "r²SCAN+rVV10": 1.39, "CCSD(T) on a cluster": 1.8, "HSE06-D3(BJ)": 1.56, "rev-vdW-DF2": 1.37, "RPBE": 1.73, "ωB97M-V": 1.74}, {"member": "HF", "r²SCAN+rVV10": 1.18, "CCSD(T) on a cluster": 1.62, "HSE06-D3(BJ)": 1.41, "rev-vdW-DF2": 1.23, "RPBE": 1.46, "ωB97M-V": 1.49}, {"member": "H₂O", "r²SCAN+rVV10": 1.14, "CCSD(T) on a cluster": 1.44, "HSE06-D3(BJ)": 1.27, "rev-vdW-DF2": 1.17, "RPBE": 1.44, "ωB97M-V": 1.35}, {"member": "H₂O₂", "note": "No path was found. A search for the etchant's first reaction there has a record of its own."}], "agreement": {"margin": 0.03, "all methods but CCSD(T) on a cluster and RPBE": {"on_each_member's_sign": {"agree": 3, "disagree": 0}, "on_each_pair's_order": {"agree": 3, "disagree": 0}}, "all methods": {"on_each_member's_sign": {"agree": 3, "disagree": 0}, "on_each_pair's_order": {"agree": 2, "disagree": 0, "too_close_to_tell": 1}}, "HSE06-D3(BJ) against r²SCAN+rVV10": {"on_each_member's_sign": {"agree": 3, "disagree": 0}, "on_each_pair's_order": {"agree": 3, "disagree": 0}, "mean_difference": 0.177, "mean_absolute_difference_as_percent_of_the_mean_size": 14.3, "mean_absolute_difference_in_changes_between_members_as_percent_of_their_mean_size": 40.0}, "rev-vdW-DF2 against r²SCAN+rVV10": {"on_each_member's_sign": {"agree": 3, "disagree": 0}, "on_each_pair's_order": {"agree": 3, "disagree": 0}, "mean_difference": 0.02, "mean_absolute_difference_as_percent_of_the_mean_size": 2.7, "mean_absolute_difference_in_changes_between_members_as_percent_of_their_mean_size": 28.0}, "ωB97M-V against r²SCAN+rVV10": {"on_each_member's_sign": {"agree": 3, "disagree": 0}, "on_each_pair's_order": {"agree": 3, "disagree": 0}, "mean_difference": 0.29, "mean_absolute_difference_as_percent_of_the_mean_size": 23.5, "mean_absolute_difference_in_changes_between_members_as_percent_of_their_mean_size": 56.0}, "CCSD(T) on a cluster against r²SCAN+rVV10": {"on_each_member's_sign": {"agree": 3, "disagree": 0}, "on_each_pair's_order": {"agree": 3, "disagree": 0}, "mean_difference": 0.383, "mean_absolute_difference_as_percent_of_the_mean_size": 31.0, "mean_absolute_difference_in_changes_between_members_as_percent_of_their_mean_size": 56.0}, "RPBE against r²SCAN+rVV10": {"on_each_member's_sign": {"agree": 3, "disagree": 0}, "on_each_pair's_order": {"agree": 2, "disagree": 0, "too_close_to_tell": 1}, "mean_difference": 0.307, "mean_absolute_difference_as_percent_of_the_mean_size": 24.8, "mean_absolute_difference_in_changes_between_members_as_percent_of_their_mean_size": 24.0}}}, {"quantity": "the largest rise on the whole way from the reactants to the products, any desorption included, in eV", "methods_and_checks": [{"for": ["F₂", "H₂O₂"], "about": "Plane-wave PAW DFT on slabs in the DFT code, with no zero-point terms. A learned potential proposed the structures, r²SCAN+rVV10 converged them, and any other method is a single point on those. Where 17 saddles from the same search were set against experiments, mostly for small molecules on silicon and metals, r²SCAN+rVV10's energy from the gas was off by 0.38 eV on average (70% of their mean size), and too low in 16. Against seven measured activation energies of eliminations from silanes, halodisilanes and germanes in the gas, r²SCAN+rVV10 with zero-point terms was off by 0.18 eV on average (8%), and missed our mark on the changes between like reactions (0.28 eV off, or about 100% of their mean size). On those molecules ωB97M-V (7%) and CCSD(T) (5%) met our marks. The highest step of one atom's removal didn't predict the measured activation energies of eight whole etches of Si and SiO₂, and missed our mark. Three of those, all by halogens or their atoms, had a stage for which no path to a stable product was found, and the other five were off by 0.8 eV on average (about 80%). RPBE has no dispersion term, so can put a state that dispersion binds, as it does a large adsorbed molecule, far too high. The methods' agreement is therefore also counted without it."}, {"for": ["HCl", "HF", "H₂O"], "about": "Plane-wave PAW DFT on slabs in the DFT code, with no zero-point terms. A learned potential proposed the structures, r²SCAN+rVV10 converged them, and any other method is a single point on those. Where 17 saddles from the same search were set against experiments, mostly for small molecules on silicon and metals, r²SCAN+rVV10's energy from the gas was off by 0.38 eV on average (70% of their mean size), and too low in 16. Against seven measured activation energies of eliminations from silanes, halodisilanes and germanes in the gas, r²SCAN+rVV10 with zero-point terms was off by 0.18 eV on average (8%), and missed our mark on the changes between like reactions (0.28 eV off, or about 100% of their mean size). On those molecules ωB97M-V (7%) and CCSD(T) (5%) met our marks. The highest step of one atom's removal didn't predict the measured activation energies of eight whole etches of Si and SiO₂, and missed our mark. Three of those, all by halogens or their atoms, had a stage for which no path to a stable product was found, and the other five were off by 0.8 eV on average (about 80%). RPBE has no dispersion term, so can put a state that dispersion binds, as it does a large adsorbed molecule, far too high. The methods' agreement is therefore also counted without it. A value “on a cluster” is a hybrid's on the slab, corrected to the named method on a cluster that is cut from it, and so isn't independent of that hybrid's."}], "members": [{"member": "F₂", "note": "No path was found. A search for the etchant's first reaction there has a record of its own. In its product one of the etchant's halogens bridges two atoms."}, {"member": "HCl", "r²SCAN+rVV10": 1.39, "CCSD(T) on a cluster": 1.8, "HSE06-D3(BJ)": 1.56, "rev-vdW-DF2": 1.37, "RPBE": 1.73, "ωB97M-V": 1.74}, {"member": "HF", "r²SCAN+rVV10": 1.18, "CCSD(T) on a cluster": 1.62, "HSE06-D3(BJ)": 1.41, "rev-vdW-DF2": 1.23, "RPBE": 1.46, "ωB97M-V": 1.49}, {"member": "H₂O", "r²SCAN+rVV10": 1.14, "CCSD(T) on a cluster": 1.44, "HSE06-D3(BJ)": 1.27, "rev-vdW-DF2": 1.17, "RPBE": 1.47, "ωB97M-V": 1.35}, {"member": "H₂O₂", "note": "No path was found. A search for the etchant's first reaction there has a record of its own."}], "agreement": {"margin": 0.03, "all methods but CCSD(T) on a cluster and RPBE": {"on_each_member's_sign": {"agree": 3, "disagree": 0}, "on_each_pair's_order": {"agree": 3, "disagree": 0}}, "all methods": {"on_each_member's_sign": {"agree": 3, "disagree": 0}, "on_each_pair's_order": {"agree": 2, "disagree": 0, "too_close_to_tell": 1}}, "HSE06-D3(BJ) against r²SCAN+rVV10": {"on_each_member's_sign": {"agree": 3, "disagree": 0}, "on_each_pair's_order": {"agree": 3, "disagree": 0}, "mean_difference": 0.177, "mean_absolute_difference_as_percent_of_the_mean_size": 14.3, "mean_absolute_difference_in_changes_between_members_as_percent_of_their_mean_size": 40.0}, "rev-vdW-DF2 against r²SCAN+rVV10": {"on_each_member's_sign": {"agree": 3, "disagree": 0}, "on_each_pair's_order": {"agree": 3, "disagree": 0}, "mean_difference": 0.02, "mean_absolute_difference_as_percent_of_the_mean_size": 2.7, "mean_absolute_difference_in_changes_between_members_as_percent_of_their_mean_size": 28.0}, "ωB97M-V against r²SCAN+rVV10": {"on_each_member's_sign": {"agree": 3, "disagree": 0}, "on_each_pair's_order": {"agree": 3, "disagree": 0}, "mean_difference": 0.29, "mean_absolute_difference_as_percent_of_the_mean_size": 23.5, "mean_absolute_difference_in_changes_between_members_as_percent_of_their_mean_size": 56.0}, "CCSD(T) on a cluster against r²SCAN+rVV10": {"on_each_member's_sign": {"agree": 3, "disagree": 0}, "on_each_pair's_order": {"agree": 3, "disagree": 0}, "mean_difference": 0.383, "mean_absolute_difference_as_percent_of_the_mean_size": 31.0, "mean_absolute_difference_in_changes_between_members_as_percent_of_their_mean_size": 56.0}, "RPBE against r²SCAN+rVV10": {"on_each_member's_sign": {"agree": 3, "disagree": 0}, "on_each_pair's_order": {"agree": 2, "disagree": 0, "too_close_to_tell": 1}, "mean_difference": 0.317, "mean_absolute_difference_as_percent_of_the_mean_size": 25.6, "mean_absolute_difference_in_changes_between_members_as_percent_of_their_mean_size": 24.0}}}, {"quantity": "the saddle's energy from the gas, in eV", "methods_and_checks": [{"for": ["F₂", "H₂O₂"], "about": "Plane-wave PAW DFT on slabs in the DFT code, with no zero-point terms. A learned potential proposed the structures, r²SCAN+rVV10 converged them, and any other method is a single point on those. Where 17 saddles from the same search were set against experiments, mostly for small molecules on silicon and metals, r²SCAN+rVV10's energy from the gas was off by 0.38 eV on average (70% of their mean size), and too low in 16. Against seven measured activation energies of eliminations from silanes, halodisilanes and germanes in the gas, r²SCAN+rVV10 with zero-point terms was off by 0.18 eV on average (8%), and missed our mark on the changes between like reactions (0.28 eV off, or about 100% of their mean size). On those molecules ωB97M-V (7%) and CCSD(T) (5%) met our marks. The highest step of one atom's removal didn't predict the measured activation energies of eight whole etches of Si and SiO₂, and missed our mark. Three of those, all by halogens or their atoms, had a stage for which no path to a stable product was found, and the other five were off by 0.8 eV on average (about 80%). RPBE has no dispersion term, so can put a state that dispersion binds, as it does a large adsorbed molecule, far too high. The methods' agreement is therefore also counted without it."}, {"for": ["HCl", "HF", "H₂O"], "about": "Plane-wave PAW DFT on slabs in the DFT code, with no zero-point terms. A learned potential proposed the structures, r²SCAN+rVV10 converged them, and any other method is a single point on those. Where 17 saddles from the same search were set against experiments, mostly for small molecules on silicon and metals, r²SCAN+rVV10's energy from the gas was off by 0.38 eV on average (70% of their mean size), and too low in 16. Against seven measured activation energies of eliminations from silanes, halodisilanes and germanes in the gas, r²SCAN+rVV10 with zero-point terms was off by 0.18 eV on average (8%), and missed our mark on the changes between like reactions (0.28 eV off, or about 100% of their mean size). On those molecules ωB97M-V (7%) and CCSD(T) (5%) met our marks. The highest step of one atom's removal didn't predict the measured activation energies of eight whole etches of Si and SiO₂, and missed our mark. Three of those, all by halogens or their atoms, had a stage for which no path to a stable product was found, and the other five were off by 0.8 eV on average (about 80%). RPBE has no dispersion term, so can put a state that dispersion binds, as it does a large adsorbed molecule, far too high. The methods' agreement is therefore also counted without it. A value “on a cluster” is a hybrid's on the slab, corrected to the named method on a cluster that is cut from it, and so isn't independent of that hybrid's."}], "members": [{"member": "F₂", "note": "No path was found. A search for the etchant's first reaction there has a record of its own. In its product one of the etchant's halogens bridges two atoms."}, {"member": "HCl", "r²SCAN+rVV10": 1.18, "CCSD(T) on a cluster": 1.61, "HSE06-D3(BJ)": 1.33, "rev-vdW-DF2": 1.18, "RPBE": 1.73, "ωB97M-V": 1.54}, {"member": "HF", "r²SCAN+rVV10": 0.9, "CCSD(T) on a cluster": 1.38, "HSE06-D3(BJ)": 1.17, "rev-vdW-DF2": 0.98, "RPBE": 1.39, "ωB97M-V": 1.24}, {"member": "H₂O", "r²SCAN+rVV10": 0.91, "CCSD(T) on a cluster": 1.24, "HSE06-D3(BJ)": 1.07, "rev-vdW-DF2": 0.97, "RPBE": 1.47, "ωB97M-V": 1.13}, {"member": "H₂O₂", "note": "No path was found. A search for the etchant's first reaction there has a record of its own."}], "agreement": {"margin": 0.03, "all methods but CCSD(T) on a cluster and RPBE": {"on_each_member's_sign": {"agree": 3, "disagree": 0}, "on_each_pair's_order": {"agree": 2, "disagree": 0, "too_close_to_tell": 1}}, "all methods": {"on_each_member's_sign": {"agree": 3, "disagree": 0}, "on_each_pair's_order": {"agree": 2, "disagree": 1}}, "HSE06-D3(BJ) against r²SCAN+rVV10": {"on_each_member's_sign": {"agree": 3, "disagree": 0}, "on_each_pair's_order": {"agree": 2, "disagree": 0, "too_close_to_tell": 1}, "mean_difference": 0.193, "mean_absolute_difference_as_percent_of_the_mean_size": 19.4, "mean_absolute_difference_in_changes_between_members_as_percent_of_their_mean_size": 42.9}, "rev-vdW-DF2 against r²SCAN+rVV10": {"on_each_member's_sign": {"agree": 3, "disagree": 0}, "on_each_pair's_order": {"agree": 2, "disagree": 0, "too_close_to_tell": 1}, "mean_difference": 0.0467, "mean_absolute_difference_as_percent_of_the_mean_size": 4.7, "mean_absolute_difference_in_changes_between_members_as_percent_of_their_mean_size": 28.6}, "ωB97M-V against r²SCAN+rVV10": {"on_each_member's_sign": {"agree": 3, "disagree": 0}, "on_each_pair's_order": {"agree": 2, "disagree": 0, "too_close_to_tell": 1}, "mean_difference": 0.307, "mean_absolute_difference_as_percent_of_the_mean_size": 30.8, "mean_absolute_difference_in_changes_between_members_as_percent_of_their_mean_size": 50.0}, "CCSD(T) on a cluster against r²SCAN+rVV10": {"on_each_member's_sign": {"agree": 3, "disagree": 0}, "on_each_pair's_order": {"agree": 2, "disagree": 0, "too_close_to_tell": 1}, "mean_difference": 0.413, "mean_absolute_difference_as_percent_of_the_mean_size": 41.5, "mean_absolute_difference_in_changes_between_members_as_percent_of_their_mean_size": 53.6}, "RPBE against r²SCAN+rVV10": {"on_each_member's_sign": {"agree": 3, "disagree": 0}, "on_each_pair's_order": {"agree": 2, "disagree": 0, "too_close_to_tell": 1}, "mean_difference": 0.533, "mean_absolute_difference_as_percent_of_the_mean_size": 53.5, "mean_absolute_difference_in_changes_between_members_as_percent_of_their_mean_size": 25.0}}}, {"quantity": "the reaction energy, in eV", "methods_and_checks": [{"for": ["F₂", "H₂O₂"], "about": "Plane-wave PAW DFT on slabs in the DFT code, with no zero-point terms. A learned potential proposed the structures, r²SCAN+rVV10 converged them, and any other method is a single point on those. Where 17 saddles from the same search were set against experiments, mostly for small molecules on silicon and metals, r²SCAN+rVV10's energy from the gas was off by 0.38 eV on average (70% of their mean size), and too low in 16. Against seven measured activation energies of eliminations from silanes, halodisilanes and germanes in the gas, r²SCAN+rVV10 with zero-point terms was off by 0.18 eV on average (8%), and missed our mark on the changes between like reactions (0.28 eV off, or about 100% of their mean size). On those molecules ωB97M-V (7%) and CCSD(T) (5%) met our marks. The highest step of one atom's removal didn't predict the measured activation energies of eight whole etches of Si and SiO₂, and missed our mark. Three of those, all by halogens or their atoms, had a stage for which no path to a stable product was found, and the other five were off by 0.8 eV on average (about 80%). RPBE has no dispersion term, so can put a state that dispersion binds, as it does a large adsorbed molecule, far too high. The methods' agreement is therefore also counted without it."}, {"for": ["HCl", "HF", "H₂O"], "about": "Plane-wave PAW DFT on slabs in the DFT code, with no zero-point terms. A learned potential proposed the structures, r²SCAN+rVV10 converged them, and any other method is a single point on those. Where 17 saddles from the same search were set against experiments, mostly for small molecules on silicon and metals, r²SCAN+rVV10's energy from the gas was off by 0.38 eV on average (70% of their mean size), and too low in 16. Against seven measured activation energies of eliminations from silanes, halodisilanes and germanes in the gas, r²SCAN+rVV10 with zero-point terms was off by 0.18 eV on average (8%), and missed our mark on the changes between like reactions (0.28 eV off, or about 100% of their mean size). On those molecules ωB97M-V (7%) and CCSD(T) (5%) met our marks. The highest step of one atom's removal didn't predict the measured activation energies of eight whole etches of Si and SiO₂, and missed our mark. Three of those, all by halogens or their atoms, had a stage for which no path to a stable product was found, and the other five were off by 0.8 eV on average (about 80%). RPBE has no dispersion term, so can put a state that dispersion binds, as it does a large adsorbed molecule, far too high. The methods' agreement is therefore also counted without it. A value “on a cluster” is a hybrid's on the slab, corrected to the named method on a cluster that is cut from it, and so isn't independent of that hybrid's."}], "members": [{"member": "F₂", "note": "Its own record lists a doubt. A search for the etchant's first reaction there has a record of its own. It's to the lowest product found.", "r²SCAN+rVV10": -7.61, "HSE06-D3(BJ)": -7.32, "rev-vdW-DF2": -7.15, "RPBE": -6.52, "ωB97M-V": -7.75}, {"member": "HCl", "r²SCAN+rVV10": -0.68, "CCSD(T) on a cluster": -0.72, "HSE06-D3(BJ)": -0.61, "rev-vdW-DF2": -0.58, "RPBE": -0.13, "ωB97M-V": -0.8}, {"member": "HF", "r²SCAN+rVV10": -1.24, "CCSD(T) on a cluster": -1.27, "HSE06-D3(BJ)": -1.03, "rev-vdW-DF2": -1.07, "RPBE": -0.73, "ωB97M-V": -1.3}, {"member": "H₂O", "r²SCAN+rVV10": -0.79, "CCSD(T) on a cluster": -0.82, "HSE06-D3(BJ)": -0.63, "rev-vdW-DF2": -0.64, "RPBE": -0.21, "ωB97M-V": -0.87}, {"member": "H₂O₂", "note": "Its own record lists a doubt. A search for the etchant's first reaction there has a record of its own.", "r²SCAN+rVV10": -4.81, "HSE06-D3(BJ)": -4.56, "rev-vdW-DF2": -4.41, "RPBE": -3.58, "ωB97M-V": -4.93}], "agreement": {"margin": 0.03, "all methods but RPBE and CCSD(T) on a cluster": {"on_each_member's_sign": {"agree": 5, "disagree": 0}, "on_each_pair's_order": {"agree": 9, "disagree": 0, "too_close_to_tell": 1}}, "all methods": {"on_each_member's_sign": {"agree": 5, "disagree": 0}, "on_each_pair's_order": {"agree": 9, "disagree": 0, "too_close_to_tell": 1}}, "HSE06-D3(BJ) against r²SCAN+rVV10": {"on_each_member's_sign": {"agree": 5, "disagree": 0}, "on_each_pair's_order": {"agree": 9, "disagree": 0, "too_close_to_tell": 1}, "mean_difference": 0.196, "mean_absolute_difference_as_percent_of_the_mean_size": 6.5, "mean_absolute_difference_in_changes_between_members_as_percent_of_their_mean_size": 3.0}, "rev-vdW-DF2 against r²SCAN+rVV10": {"on_each_member's_sign": {"agree": 5, "disagree": 0}, "on_each_pair's_order": {"agree": 10, "disagree": 0}, "mean_difference": 0.256, "mean_absolute_difference_as_percent_of_the_mean_size": 8.5, "mean_absolute_difference_in_changes_between_members_as_percent_of_their_mean_size": 5.4}, "ωB97M-V against r²SCAN+rVV10": {"on_each_member's_sign": {"agree": 5, "disagree": 0}, "on_each_pair's_order": {"agree": 10, "disagree": 0}, "mean_difference": -0.104, "mean_absolute_difference_as_percent_of_the_mean_size": 3.4, "mean_absolute_difference_in_changes_between_members_as_percent_of_their_mean_size": 1.1}, "RPBE against r²SCAN+rVV10": {"on_each_member's_sign": {"agree": 5, "disagree": 0}, "on_each_pair's_order": {"agree": 10, "disagree": 0}, "mean_difference": 0.792, "mean_absolute_difference_as_percent_of_the_mean_size": 26.2, "mean_absolute_difference_in_changes_between_members_as_percent_of_their_mean_size": 11.1}, "CCSD(T) on a cluster against r²SCAN+rVV10": {"on_each_member's_sign": {"agree": 3, "disagree": 0}, "on_each_pair's_order": {"agree": 3, "disagree": 0}, "mean_difference": -0.0333, "mean_absolute_difference_as_percent_of_the_mean_size": 3.7, "mean_absolute_difference_in_changes_between_members_as_percent_of_their_mean_size": 1.8}}}, {"quantity": "the adsorption energy, in eV", "methods_and_checks": ["Plane-wave PAW DFT on slabs in the DFT code, with no zero-point terms. A learned potential proposed the structures, r²SCAN+rVV10 converged them, and any other method is a single point on those. Where 17 saddles from the same search were set against experiments, mostly for small molecules on silicon and metals, r²SCAN+rVV10's energy from the gas was off by 0.38 eV on average (70% of their mean size), and too low in 16. Against seven measured activation energies of eliminations from silanes, halodisilanes and germanes in the gas, r²SCAN+rVV10 with zero-point terms was off by 0.18 eV on average (8%), and missed our mark on the changes between like reactions (0.28 eV off, or about 100% of their mean size). On those molecules ωB97M-V (7%) and CCSD(T) (5%) met our marks. The highest step of one atom's removal didn't predict the measured activation energies of eight whole etches of Si and SiO₂, and missed our mark. Three of those, all by halogens or their atoms, had a stage for which no path to a stable product was found, and the other five were off by 0.8 eV on average (about 80%). RPBE has no dispersion term, so can put a state that dispersion binds, as it does a large adsorbed molecule, far too high. The methods' agreement is therefore also counted without it. A value “on a cluster” is a hybrid's on the slab, corrected to the named method on a cluster that is cut from it, and so isn't independent of that hybrid's."], "members": [{"member": "HCl", "r²SCAN+rVV10": -0.21, "CCSD(T) on a cluster": -0.19, "HSE06-D3(BJ)": -0.23, "rev-vdW-DF2": -0.2, "RPBE": 0.0, "ωB97M-V": -0.2}, {"member": "HF", "r²SCAN+rVV10": -0.28, "CCSD(T) on a cluster": -0.24, "HSE06-D3(BJ)": -0.25, "rev-vdW-DF2": -0.25, "RPBE": -0.07, "ωB97M-V": -0.25}, {"member": "H₂O", "r²SCAN+rVV10": -0.23, "CCSD(T) on a cluster": -0.2, "HSE06-D3(BJ)": -0.2, "rev-vdW-DF2": -0.19, "RPBE": 0.03, "ωB97M-V": -0.22}], "agreement": {"margin": 0.03, "all methods but CCSD(T) on a cluster and RPBE": {"on_each_member's_sign": {"agree": 3, "disagree": 0}, "on_each_pair's_order": {"agree": 0, "disagree": 0, "too_close_to_tell": 3}}, "all methods": {"on_each_member's_sign": {"agree": 1, "disagree": 0, "too_close_to_tell": 2}, "on_each_pair's_order": {"agree": 0, "disagree": 0, "too_close_to_tell": 3}}, "HSE06-D3(BJ) against r²SCAN+rVV10": {"on_each_member's_sign": {"agree": 3, "disagree": 0}, "on_each_pair's_order": {"agree": 1, "disagree": 0, "too_close_to_tell": 2}, "mean_difference": 0.0133, "mean_absolute_difference_as_percent_of_the_mean_size": 11.1, "mean_absolute_difference_in_changes_between_members_as_percent_of_their_mean_size": 71.4}, "rev-vdW-DF2 against r²SCAN+rVV10": {"on_each_member's_sign": {"agree": 3, "disagree": 0}, "on_each_pair's_order": {"agree": 2, "disagree": 0, "too_close_to_tell": 1}, "mean_difference": 0.0267, "mean_absolute_difference_as_percent_of_the_mean_size": 11.1, "mean_absolute_difference_in_changes_between_members_as_percent_of_their_mean_size": 42.9}, "ωB97M-V against r²SCAN+rVV10": {"on_each_member's_sign": {"agree": 3, "disagree": 0}, "on_each_pair's_order": {"agree": 1, "disagree": 0, "too_close_to_tell": 2}, "mean_difference": 0.0167, "mean_absolute_difference_as_percent_of_the_mean_size": 6.9, "mean_absolute_difference_in_changes_between_members_as_percent_of_their_mean_size": 28.6}, "CCSD(T) on a cluster against r²SCAN+rVV10": {"on_each_member's_sign": {"agree": 3, "disagree": 0}, "on_each_pair's_order": {"agree": 2, "disagree": 0, "too_close_to_tell": 1}, "mean_difference": 0.03, "mean_absolute_difference_as_percent_of_the_mean_size": 12.5, "mean_absolute_difference_in_changes_between_members_as_percent_of_their_mean_size": 28.6}, "RPBE against r²SCAN+rVV10": {"on_each_member's_sign": {"agree": 1, "disagree": 0, "too_close_to_tell": 2}, "on_each_pair's_order": {"agree": 2, "disagree": 0, "too_close_to_tell": 1}, "mean_difference": 0.227, "mean_absolute_difference_as_percent_of_the_mean_size": 94.4, "mean_absolute_difference_in_changes_between_members_as_percent_of_their_mean_size": 71.4}}}]}